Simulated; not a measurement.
{"formula": "Ba3Zr2S7", "space_group": "P4_2/mnm", "property": "the band gap in LAK, TASK, mTASK or HLE17, semilocal stand-ins for a hybrid", "method": {"name": "a meta-GGA made for gaps, starting from the crystal as relaxed in r²SCAN+rVV10", "program": "VASP 6.6.1", "settings": {"functional": "TASK"}, "run_in": "TASK", "in_general": "Each meta-GGA is self-consistent on the ground state's structure and magnetic order, without spin–orbit coupling. Against measured gaps, our mean signed errors for s–p semiconductors and for insulators over 4.5 eV were: TASK +0.1 and −0.5 eV, mTASK +0.4 and +0.5, LAK −0.2 and −2.4, HLE17 −0.3 and −1.7, and r²SCAN −0.6 and −2.5. All were low for oxides with empty d shells, and TASK averaged −0.7 in oxides and fluorides. VASP gives the levels, and our own scripts find the band edges. Any check in GPAW calls Libxc through a wrapper of our own for LAK and HLE17, and makes some of its PAW files afresh."}, "structure": {"cell": {"a": 7.094, "c": 25.373}, "sites": [["Ba", "4f", 0.2455, 0.2455, 0], ["Ba", "8j", 0.2624, 0.2624, 0.1813], ["Zr", "8j", 0.2506, 0.2506, 0.4002], ["S", "4e", 0, 0, 0.1111], ["S", "4e", 0, 0, 0.4176], ["S", "4g", 0.2087, 0.7913, 0], ["S", "8h", 0, 0.5, 0.0956], ["S", "8j", 0.2174, 0.2174, 0.3019]], "relaxed_in": "r²SCAN+rVV10", "starting_structure": "a measured one from the Crystallography Open Database"}, "values": {"band_gap_in_TASK_in_eV": 1.52, "excess_of_the_least_direct_gap_over_the_band_gap_in_TASK_in_eV": 0.08}, "notes_on_the_results": {"notes": ["Band gap in TASK, by VASP, on the structure that r²SCAN+rVV10 gave: 1.52 eV, indirect, from M to Γ. The least direct gap is 1.60 eV, at Γ.", "Band gap in r²SCAN+rVV10 itself, by our DFT code in the ground state: 1.09 eV, indirect, from M to Γ."]}, "run_times": {"this_calculation": ["VASP, TASK ground state and band-edge search (48 atoms, 16 k-points): 95 min on 16 vCPUs (AMD EPYC)."]}}